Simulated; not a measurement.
{"formula": "Ga2S3", "space_group": "Imm2", "property": "point defect", "of": {"defect": "interstitial Ga"}, "method": {"name": "r²SCAN supercell at one k-point, searched from several starting structures in PBEsol, corrected for its size, and set against HSE06's band edges", "program": "VASP 6.6.1, with our DFT code for the band edges and the permittivity, and pydefect 0.10.1 for the correction"}, "notes": ["Charges from +3 to −3 were calculated, in a supercell of 50 atoms whose images lie 11.1 Å apart. There, at one mean-value k-point, away from Γ, VASP relaxed 25 defect structures with PBEsol, and then, with r²SCAN, the best at each charge that the defect held. A relaxation stops, often at its first step in the second functional, once it is predicted to gain under 4 meV more in the first or 8 meV in the second, and that gain is counted. One that runs out of steps may have up to 50 meV left. The size correction (after Kumagai and Oba) uses a static permittivity of 7.8 to 11.1 by axis.", "The remaining notes are on the crystal's structure and ground state.", "The gap in r²SCAN is typically 20 to 30% too narrow, by our tests."], "caution": "Some of these results are doubtful; see the notes after them.", "values": {"host_band_gap_eV": 2.58, "stable_charges": [3, 1, -1, -3], "transition_levels": [{"charges": "+3/+1", "above_valence_band_eV": 1.08, "below_conduction_band_eV": 1.5}, {"charges": "+1/-1", "above_valence_band_eV": 1.95, "below_conduction_band_eV": 0.64}, {"charges": "-1/-3", "above_valence_band_eV": 2.43, "below_conduction_band_eV": 0.15}], "formation_energy_with_fermi_level_at_valence_band_top_eV": {"+3": -1.06, "+2": 0.16, "+1": 1.09, "0": null, "-1": 4.99, "-2": 8.03, "-3": 9.85}, "formation_energy_with_fermi_level_in_mid_gap_eV": 2.38, "growth_for_these_energies": {"favours_the_defect": "most", "chemical_potentials_from_elements_at_0_K_eV": {"Ga": -0.61}, "in_equilibrium_with": ["solid GaS from the Materials Project"]}, "opposite_growth": {"chemical_potentials_from_elements_at_0_K_eV": {"Ga": -2.02}, "in_equilibrium_with": ["elemental S"], "adds_to_formation_energy_eV": 1.41}, "capture_of_a_carrier": {"charge_before": 3, "captures": "electron", "zero_phonon_line_eV": 1.36, "relaxation_energy_eV": null, "mean_phonon_energy_meV": null, "huang_rhys_factor": null, "classical_barrier_to_nonradiative_capture_eV": null, "emission_peak_if_radiative_eV": null, "emission_width_at_300_K_eV": null}}, "structure": {"cell": {"a": 3.677, "b": 11.139, "c": 5.365}, "sites": [["Ga", "4d", 0, 0.1592, 0], ["S", "2a", 0, 0, 0.2434], ["S", "4d", 0, 0.3337, 0.236]], "relaxed_in": "r²SCAN", "starting_structure": "a calculated one from the Alexandria database"}, "ground_state": {"method": "r²SCAN", "program": "our DFT code", "energy_above_hull_meV_per_atom": 0, "magnetic_order": "none"}, "notes_on_the_results": {"notes": ["Aligned by the mean electrostatic potential, HSE06's valence-band top lies 0.43 eV below r²SCAN's, and its conduction-band bottom 0.20 eV above r²SCAN's, whose gap is 1.95 eV with the supercell's settings. Unless it is said below, a deep level stays put while those edges move, so its depth changes by that edge's shift.", "The level (+3/+1) takes more than one electron at once (negative U), and there the charge +2 lies 0.14 eV higher. The level (+1/−1) takes more than one electron at once, but a charge between may be stable, so a negative U isn't shown. The level (−1/−3) takes more than one electron at once (negative U), and there the charge −2 lies 0.61 eV higher.", "At a charge of +3, it has 4 S at 2.28 to 2.36 Å. At a charge of +1, it has 3 S at 2.34 to 2.46 Å and 1 Ga at 2.51 Å. At a charge of −1, it has 4 S at 2.46 to 2.96 Å and 1 Ga at 2.67 Å, and one Ga atom has moved 1.5 Å off its site. At a charge of −3, it has 4 S at 2.50 to 3.02 Å and 2 Ga at 2.86 to 2.92 Å, and 2 Ga atoms have moved 1.1 to 1.2 Å off their sites.", "From its element at 0 K, whatever else that would form, it costs 0.62 eV less.", "At a charge of +3 the defect can capture an electron from the conduction-band bottom, which frees 1.36 eV. The energy that the atoms then give to phonons is uncertain, since before they move the captured carrier may lie partly in a band, so it isn't given, and nor is what follows from it. Any error in HSE06's gap passes into these energies. This capture is at the level (+3/+2), 1.22 eV above the valence-band top and 1.36 eV below the conduction-band bottom. That isn't among the levels above, since the state at a charge of +2 misses being stable by 0.14 eV where it comes nearest. In that state, with one unpaired electron and 41% of the atoms' spin on one Ga, it has 4 S at 2.40 to 2.54 Å.", "That near the conduction-band bottom, and at so high a charge, (−1/−3) may not lie in the gap at all, given the error of the correction for the cell's size. At charges of −1, −2 and −3, besides the usual starting structures, one of the structures began with this Ga in the void that it takes at a charge of +1, and two in other voids that were used for the positive charges. At least one such run didn't settle, or rearranged the whole cell, and is left out. No such starting structure gave a lower state that holds its charge.", "With the Fermi level near enough to the valence-band top its energy is below zero, so it would form until it had pushed the Fermi level back.", "The size correction reaches 2.2 eV, so the energy at a charge of +3 is less sure. The level (−1/−3) lies inside r²SCAN's own conduction band, and would leave the gap if it moved with that edge to HSE06's. Each charge's spin was chosen at a k-point that splits degenerate levels, and in PBEsol unless another came close there, so a higher one may be the true one. Only its likeliest places were calculated, so a lower one may have been missed. Only the nearest neighbours are listed, so longer bonds may be left out. HSE06 often makes so wide a gap too narrow, by a few tenths of an eV or, in the widest, by over 2 eV, so levels may lie further from one edge or both than is given, and one just inside the true gap may be missed. The edges' error also passes into the formation energies of charged states, and of those with a shallow or localised carrier.", "Another form of this crystal is 3 meV per atom lower, so this one may be unstable to a distortion that this supercell can't hold.", "At some charges this defect may be lower with a carrier that traps itself beside it, since such a trap wasn't sought at every charge. So the values that this is likeliest to change aren't given, and the others are for the structures that were found."], "on_the_method": {"known_error": "This sort of defect wasn't checked systematically, but donors' levels deeper than 0.1 eV were 0.4 eV from measured ones on average, and anion vacancies' 0.6 eV; formation energies were 0.5 eV off for Schottky and Frenkel pairs, nearly all in halides, and a like calculation of neutral oxygen vacancies was 0.8 eV off."}}, "run_times": {"this_property": ["Our DFT code, r²SCAN single point (5 atoms, 72 k-points): 5 s on 4 vCPUs (AMD EPYC).", "Our DFT code, HSE06 single point with band energies (5 atoms, 72 k-points, bands at 2 k-points): 21 s on 16 vCPUs (AMD EPYC).", "Our DFT code, r²SCAN single point with band energies (5 atoms, 243 k-points, bands at 4 k-points): 7 s on 4 vCPUs (AMD EPYC).", "Our DFT code, r²SCAN DFPT Γ-point phonons, permittivity and Born charges with their ground state (5 atoms, 128 k-points, further k-points of its own for the field's response): 19 s on 16 vCPUs (AMD EPYC).", "pydefect, finite-size charge corrections, 30 runs: 1 to 4 s each on 4 vCPUs, summing to 64 s.", "Its runs, timed or not, include those on the perfect crystal, and any on an element, but not those behind its hull of competing phases."]}}